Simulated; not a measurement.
{"formula": "AgCuInGaTe4", "space_group": "I-4", "property": "orbital make-up of the electronic states", "method": {"name": "r²SCAN+rVV10, with Löwdin's projections of the states", "program": "our DFT code", "known_error": "In our tests on 61 crystals, our DFT code and VASP agreed within 0.05 eV on a centre and 1 point on a share nine times in ten, but another choice of orbitals often changes a share by 10 to 60% of itself, and typically moves a centre by 0.1 eV, or by 0.3 for an early metal's d and 0.7 for a metal's p."}, "notes": ["Our DFT code projects the states on free atoms' orbitals, made orthogonal by Löwdin's method, and our own script averages over energy, so counts and shares are approximate.", "A shell's centre is the mean energy of the middle 80% of its filled states, over all its element's atoms, and its marks are the means around their 10% and 90% points. Its count includes its share of the bonds, so a formally empty shell has one too.", "Energies are from the valence-band top, and states are counted down to −12 eV, or −17 for In 5s, In 5p, Ga 4s, Ga 4p, Te 5s and Te 5p. A shell may have gaps between its marks, so its centre is a mean and needn't be a level. Weight in a distant band can pull a mark far out, and the centre too.", "The shares of the highest filled and the lowest empty state are means over any states that are degenerate with them. Those within 0.3 eV can differ, since a flatter band nearby can outweigh that state.", "The rest of the states lies in shells that aren't named, such as most elements' outer s, or in no orbital, as between the atoms. Most metals' empty p shells aren't projected on, so their neighbours' counts and shares take in part of that weight.", "These states are calculated without spin–orbit coupling, which would split In 5p and Te 5p.", "The remaining notes are on the crystal's structure and ground state.", "r²SCAN+rVV10 puts Cu's and Ag's filled d levels too high, so such a compound's gap is typically 0.6 to 1.1 eV too narrow, and can close.", "With spin–orbit coupling a gap in r²SCAN+rVV10 is usually too narrow, so it needn't be nearer the real one than the gap without."], "caution": "Some of these results are doubtful; see the notes after them.", "structure": {"cell": {"a": 6.258, "c": 12.247}, "sites": [["Ag", "2a", 0, 0, 0], ["Cu", "2c", 0, 0.5, 0.25], ["In", "2d", 0, 0.5, 0.75], ["Ga", "2b", 0, 0, 0.5], ["Te", "8g", 0.224, 0.2581, 0.3744]], "relaxed_in": "r²SCAN+rVV10", "starting_structure": "a calculated one from the Materials Project"}, "values": {"filled_shells": {"Ag 4d": {"electrons_per_atom": 9.9, "centre_eV": -4.14, "lower_mark_eV": -4.8, "upper_mark_eV": -2.4}, "Cu 3d": {"electrons_per_atom": 9.8, "centre_eV": -2.2, "lower_mark_eV": -3.4, "upper_mark_eV": -1.0}, "In 5s": {"electrons_per_atom": 1.2, "centre_eV": -6.36, "lower_mark_eV": -11.4, "upper_mark_eV": -3.3}, "In 5p": {"electrons_per_atom": 1.7, "centre_eV": null, "lower_mark_eV": null, "upper_mark_eV": -1.5}, "Ga 4s": {"electrons_per_atom": 1.2, "centre_eV": -7.45, "lower_mark_eV": -12.3, "upper_mark_eV": -4.0}, "Ga 4p": {"electrons_per_atom": 1.9, "centre_eV": null, "lower_mark_eV": null, "upper_mark_eV": -1.7}, "Te 5s": {"electrons_per_atom": 1.7, "centre_eV": -11.63, "lower_mark_eV": -12.4, "upper_mark_eV": -7.9}, "Te 5p": {"electrons_per_atom": 4.4, "centre_eV": -3.07, "lower_mark_eV": -5.7, "upper_mark_eV": -0.9}}, "shares_within_0.3_eV_of_the_valence_band_top_percent": {"Te 5p": 69, "Cu 3d": 19, "Ag 4d": 6, "In 5p": 1, "Ga 4p": 1, "Te 5s": 1, "the rest": 3}, "shares_within_0.3_eV_of_the_conduction_band_bottom_percent": {"Te 5p": 28, "In 5s": 21, "Te 5s": 20, "Ga 4s": 11, "Cu 3d": 2, "the rest": 18}, "shares_of_the_highest_filled_state_percent": {"Te 5p": 73, "Cu 3d": 17, "Ag 4d": 7, "the rest": 2}, "shares_of_the_lowest_empty_state_percent": {"Te 5s": 25, "In 5s": 22, "Te 5p": 18, "Ga 4s": 12, "Cu 3d": 1, "the rest": 22}}, "ground_state": {"method": "r²SCAN+rVV10", "program": "our DFT code", "energy_above_hull_meV_per_atom": 5, "magnetic_order": "none"}, "notes_on_the_results": {"notes": ["Part of In 5p lies far down, among the s bands, which pull its lower mark down to −11.7 eV, and can pull its centre too, which comes out at −4.81 eV, so neither is given as a value.", "Part of Ga 4p lies far down, among the s bands, which pull its lower mark down to −11.6 eV, and can pull its centre too, which comes out at −5.17 eV, so neither is given as a value.", "At the conduction-band bottom the band is so light that few k-points lie near it, so the shares within 0.3 eV of it may be off by 10 points."]}, "run_times": {"this_property": ["Our DFT code, r²SCAN+rVV10 single point with density of states (8 atoms, 6×6×6 k-mesh, 10×10×10 k-mesh for the density of states): 26 s on 16 vCPUs (AMD EPYC)."]}}